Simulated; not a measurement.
{"formula": "Au(O2)F", "space_group": "C222_1", "property": "one free layer's structure and bands, and the energy to peel it off the crystal", "method": {"name": "r²SCAN+rVV10, with HSE06 for the gap that is marked so", "program": "dft", "known_error": "In our tests its exfoliation energies lay within the wide scatter of measurements for three crystals and 35% under the one measurement for a fourth, the gaps of 11 monolayers were on average a fifth narrower than tunnelling spectra give on a substrate (which itself narrows them), and the ionisation energies of three dichalcogenides were within 0.15 eV of the usual values on a substrate, so that with the narrow gaps their affinities came out 0.4 to 0.6 eV too large, while wide-gap BN's ionisation energy was 1.5 eV too small. Those tests were all without HSE06."}, "notes": ["Energies are for each Å² that the layer has in the crystal.", "X lies along the layer's a, and Y along its b.", "The layer's other figures leave out spin–orbit coupling.", "The shortest contact between the crystal's layers is O–F.", "The layer was relaxed with about 14 Å of vacuum between its images, keeping its symmetry, and wasn't tested for distortions or unstable vibrations. Its cell is converged to about 0.3% by its stress, with any steps made between relaxations in fixed cells.", "The space group and the ground state are the bulk crystal's, as are the sizes of the errors in the later notes, though their warnings about the method hold for the layer too."], "caution": "Some of these results are doubtful; see the notes after them.", "values": {"exfoliation_energy_meV_per_Å2": 20.7, "exfoliation_energy_meV_per_atom": 73, "layer_band_gap_eV": 1.52, "layer_gap_is_direct": null, "layer_least_direct_gap_eV": 1.58, "layer_least_direct_gap_at": "Γ", "layer_band_gap_hse06_eV": 2.34, "layer_band_gap_with_spin_orbit_eV": 1.51, "layer_ionisation_energy_eV": 7.13, "layer_electron_affinity_eV": 5.61, "layer_magnetic_order": "none", "layer_thickness_between_outermost_nuclei_Å": 2.28, "layer_strain_when_freed_percent": {"least": -11.9, "greatest": 0.8}, "layer_spacing_in_the_crystal_Å": 3.82, "shortest_contact_between_layers_Å": 2.73}, "structure": {"free_layer": {"layer_group_in_its_standard_setting": "p2_122", "cell": {"a": 3.675, "b": 6.809, "gamma": 90.0}, "columns": ["element", "x", "y", "height_Å"], "atoms": [["Au", 0.25, 0.2248, 0.0], ["Au", 0.75, 0.7752, 0.0], ["O", 0.043, 0.5937, -1.141], ["O", 0.957, 0.4063, -1.141], ["O", 0.457, 0.5937, 1.141], ["O", 0.543, 0.4063, 1.141], ["F", 0.0, 0.0, -1.087], ["F", 0.5, 0.0, 1.087]], "relaxed_in": "r²SCAN+rVV10"}, "bulk_crystal": {"cell": {"a": 6.755, "b": 7.64, "c": 4.171}, "sites": [["Au", "4a", 0.2246, 0, 0], ["O", "8c", 0.0952, 0.3643, 0.7847], ["F", "4b", 0, 0.1277, 0.25]], "relaxed_in": "r²SCAN+rVV10", "starting_structure": "a calculated one from the Alexandria database"}}, "ground_state": {"method": "r²SCAN+rVV10", "program": "dft", "energy_above_hull_meV_per_atom": 145, "magnetic_order": "none"}, "notes_on_the_results": {"notes": ["The layer's gap comes out indirect, with its valence top at Y and its conduction bottom at Γ, but by under 0.1 eV, too little for the method to settle.", "In HSE06, by the DFT code, at the same positions and without spin–orbit coupling, the layer's gap is 2.34 eV, direct or nearly so. The crystal's gap in HSE06 is 1.87 eV.", "In the DFT code's r²SCAN+rVV10, the layer's gap is 1.51 eV with spin–orbit coupling and 1.52 eV without.", "The remaining notes are on the crystal's structure and ground state.", "In our tests on compounds of Rh, Ir, Pd, Pt or Au with oxygen or a halogen, so narrow a gap in r²SCAN+rVV10 was typically 45 to 65% narrower than HSE06's, which may itself be too wide."]}, "run_times": {"this_property": ["r²SCAN+rVV10 single point, 11 runs (8 atoms): from 6 s (168 k-points) to 25 s (24 k-points, cell with vacuum) on 4 vCPUs, summing to 2.4 min.", "r²SCAN+rVV10 relaxation in a fixed cell, 10 runs (8 atoms, 24 k-points, cell with vacuum): from 22 s to 30 s (both of those: 6 steps) on 4 vCPUs (Intel Xeon), summing to 4.6 min.", "r²SCAN+rVV10 single point with band energies, 2 runs (8 atoms, 24 k-points, bands at 57 k-points): 6 s (cell with vacuum) and 8 s on 16 vCPUs (AMD EPYC).", "r²SCAN+rVV10 single point with band energies, 4 runs (8 atoms, 24 k-points): from 8 s (bands at 15 k-points, cell with vacuum) to 16 s (bands at 7 k-points) on 4 vCPUs, summing to 49 s.", "HSE06 single point with band energies, 2 runs (8 atoms): 16 s (24 k-points, bands at 1 k-point) and 16 s (128 k-points, bands at 3 k-points) on 16 vCPUs.", "r²SCAN+rVV10+SOC single point with band energies (8 atoms, 16 k-points, bands at 13 k-points, cell with vacuum): 6 s on 16 vCPUs (AMD EPYC).", "Together these used 45 vCPU-minutes."]}}